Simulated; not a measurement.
{"formula": "SrMnOS", "space_group": "Pnma", "property": "magnetic ground state among collinear orders", "method": {"name": "r²SCAN", "program": "dft", "known_error": "On insulators without a U in our tests, it told rightly whether a magnet has a net moment or is an antiferromagnet in 124 of 135, missed measured ordered moments by 0.4 μB on average, and gave an order to 9 of 22 that really have none. Its competing phases and elements may have used any of our builds. Put on one zero, their energies agreed within 0.13 meV per atom in nine of ten, but about one magnetic run in fifty ended in another state."}, "notes": ["The moments are spins alone, and a site's is that within a sphere whose radius is about 0.4 of its atom's shortest bond."], "caution": "Some of these results are doubtful; see the notes after them.", "values": {"magnetic_order": "antiferromagnetic", "kind_of_order_is_decided_in_this_method": true, "net_moment_μB_per_formula_unit": 0.0, "site_moments_μB": {"Mn": [3.73, -3.73]}, "list_of_orders": [{"order": "the ground state's order (spins opposed in all of the Mn–Mn pairs at 3.49 Å, all at 3.98 Å and half at 5.83 Å)", "energy_meV_per_magnetic_atom": -129}, {"order": "spins opposed in half of the Mn–Mn pairs at 3.49 Å, all at 3.98 Å and half at 5.83 Å", "energy_meV_per_magnetic_atom": -92}, {"order": "spins opposed in all of the Mn–Mn pairs at 3.49 Å, none at 3.98 Å and all at 5.83 Å", "energy_meV_per_magnetic_atom": -82}, {"order": "spins opposed in all of the Mn–Mn pairs at 3.49 Å, none at 3.98 Å and none at 5.83 Å", "energy_meV_per_magnetic_atom": -82}, {"order": "parallel spins", "energy_meV_per_magnetic_atom": 0}]}, "structure": {"cell": {"a": 6.007, "b": 3.962, "c": 13.535}, "sites": [["Sr", "4c", 0.2513, 0.25, 0.0924], ["Mn", "4c", 0.3284, 0.25, 0.8132], ["O", "4c", 0.1601, 0.25, 0.6896], ["S", "4c", 0.2548, 0.25, 0.4156]], "relaxed_in": "r²SCAN", "starting_structure": "a calculated one from the Open Quantum Materials Database"}, "ground_state": {"method": "r²SCAN", "program": "dft", "energy_above_hull_meV_per_atom": 4}, "notes_on_the_results": {"notes": ["By their coarse meshes of k-points, the list's energies can be several meV off.", "Spins are opposed in all of the Mn–Mn pairs at 3.46 Å and in all at 3.96 Å. The spins form alternating (210) layers, 2.4 Å apart.", "This is the lowest state found from ten collinear starts. The list's distances and energies, per Mn, are from rougher runs with fewer k-points, on the structure relaxed from parallel spins. With the two compared states relaxed and with the full k-points, this state lies 139 meV per Mn below parallel spins. The list leaves out further states, from −52 up.", "Without a U, the gap in r²SCAN of a compound with moments on an open d shell can be several times too narrow."]}}